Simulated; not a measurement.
{"formula": "Ba2LaAg5Se6", "space_group": "C2/m", "property": "spin–orbit splittings at the band edges", "method": {"name": "r²SCAN with spin–orbit coupling", "program": "dft", "known_error": "In our tests on 11 semiconductors with no atom heavier than tellurium, r²SCAN's split-off energies were typically 5% under the measured ones (in Carrier and Wei, arXiv:cond-mat/0403409), while its gaps are usually too narrow, and its spin splittings have had only one test against measurement (Sakano et al., arXiv:1205.3005)."}, "notes": ["The bands, and so the gap, were made self-consistent with spin–orbit coupling, with no atom moved.", "The crystal has an inversion, which with time reversal keeps every level twofold, so no band's spins are split.", "Coordinates of k are in the reciprocal axes of the conventional cell.", "The remaining notes are on the crystal's structure and ground state.", "r²SCAN+rVV10 puts Cu's and Ag's filled d levels too high, so such a compound's gap is typically 0.6 to 1.1 eV too narrow, and can close."], "values": {"r²SCAN_gap_without_the_coupling_eV": 1.53, "r²SCAN_gap_with_the_coupling_eV": 1.51, "valence_top_at": "Γ", "conduction_bottom_at": "zone-boundary point k = (1, 0, −0.5)", "valence_spin_splitting_meV": 0, "valence_spin_splitting_coefficient_α_eV_Å": 0, "conduction_spin_splitting_meV": 0, "conduction_spin_splitting_coefficient_α_eV_Å": 0}, "structure": {"cell": {"a": 14.328, "b": 4.417, "c": 11.49, "beta": 92.95}, "sites": [["Ag", "2a", 0, 0, 0], ["Ag", "4i", 0.0253, 0, 0.2529], ["Ag", "4i", 0.3668, 0, 0.0318], ["Ba", "4i", 0.2484, 0, 0.7136], ["La", "2d", 0, 0.5, 0.5], ["Se", "4i", 0.1366, 0, 0.449], ["Se", "4i", 0.1627, 0, 0.096], ["Se", "4i", 0.4189, 0, 0.2546]], "relaxed_in": "r²SCAN+rVV10", "starting_structure": "a calculated one, made by putting other elements into a structure from the Materials Project or the Crystallography Open Database and relaxing it with the learned potential PET-OMat"}, "ground_state": {"method": "r²SCAN+rVV10", "program": "dft", "energy_above_hull_meV_per_atom": 0, "magnetic_order": "none"}, "notes_on_the_results": {"notes": ["Without the coupling, neither edge is a threefold level that lies clear of the other bands, so no split-off energy is given."]}, "run_times": {"this_property": ["r²SCAN single point, 2 runs (14 atoms): 13 s (24 k-points) and 24 s (108 k-points) on 4 vCPUs (AMD EPYC).", "r²SCAN single point with band energies (14 atoms, 24 k-points, bands at 63 k-points): 12 s on 16 vCPUs (AMD EPYC).", "r²SCAN single point with band energies (14 atoms, 24 k-points, bands at 10 k-points): 13 s on 4 vCPUs (AMD EPYC).", "r²SCAN+SOC single point with band energies (14 atoms, 24 k-points, with a search for the band edges over many further k-points): 31 s on 16 vCPUs (AMD EPYC).", "Together these used 15 vCPU-minutes."]}}